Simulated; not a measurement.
{"formula": "CdMnO3", "space_group": "R-3", "property": "magnetic ordering temperature, exchange couplings and magnons", "method": {"name": "r²SCAN+U (U = 1.7 eV on Mn) fit to collinear orders' energies, with a classical Monte Carlo", "program": "The DFT code and UppASD 6.0.2", "known_error": "On oxides and fluorides with a U it was mostly too low, and came within a quarter of the measured ordering temperature for 7 of 9 in our first test but only 1 of 11 in a second, where it gave 0.1 to 2 times the measured one, and it was far too high for a ferromagnetic iodide."}, "notes": ["The couplings are from the energies of collinear orders, with the relaxed crystal held. 13 runs were made, in cells of up to 20 atoms. The k-meshes have 48 to 98 points.", "The Curie–Weiss temperature is much rougher than an ordering temperature, and can have the wrong sign where couplings compete.", "A coupling's neighbours are the number of such pairs that an atom of its first site has, on average.", "With the same couplings, quantum spins S would have mean-field and Curie–Weiss temperatures (S + 1)/S times as large as these classical ones.", "With a U the couplings and magnons may still be too strong. Classical spins order too low, which can hide that in the temperature.", "The remaining notes are on the crystal's structure and ground state.", "In our tests on oxides, the gap in r²SCAN with a U missed measured ones by 0.5 eV on average, and was about as often too wide as too narrow.", "r²SCAN+U can choose the wrong magnetic order, or give one to a crystal that really has none."], "structure": {"cell": {"a": 5.118, "c": 14.913}, "sites": [["Cd", "6c", 0, 0, 0.1341], ["Mn", "6c", 0, 0, 0.3387], ["O", "18f", 0.0112, 0.3912, 0.9286]], "relaxed_in": "r²SCAN+U (U = 1.7 eV on Mn)", "starting_structure": "a calculated one from the Open Quantum Materials Database"}, "values": {"curie_temperature_K": 28, "mean_field_temperature_K": 39, "curie_weiss_temperature_K": 39, "model_keeps_the_order": true, "magnon_bandwidth_meV": 11, "spin_wave_stiffness_meV_Å2": 17, "exchange_stiffness_pJ_per_m": 0.36, "mean_spins_with_what_they_induce_μB": {"Mn": 3.0}, "chief_couplings": [{"pair": "Mn–Mn", "distance_Å": 2.96, "neighbours": 3, "J_meV": 1.81}, {"pair": "Mn–Mn", "distance_Å": 4.81, "neighbours": 1, "J_meV": 0.77}, {"pair": "Mn–Mn", "distance_Å": 5.12, "neighbours": 6, "J_meV": 0.74}, {"pair": "Mn–Mn", "distance_Å": 5.78, "neighbours": 6, "J_meV": 0.28}, {"pair": "Mn–Mn", "distance_Å": 5.92, "neighbours": 3, "J_meV": -0.98}, {"pair": "Mn–Mn", "distance_Å": 5.92, "neighbours": 3, "J_meV": 0.26}]}, "ground_state": {"method": "r²SCAN+U", "program": "dft", "energy_above_hull_meV_per_atom": 20, "magnetic_order": "ferromagnetic"}, "notes_on_the_results": {"notes": ["They are fitted to E = −Σ J e·e over pairs of unit vectors, so a positive J favours parallel spins. There are 6 couplings, out to 5.9 Å, which take in those of longer bonds. The fit misses the energies by 0.06 meV per spin, where those energies span 8.2 meV per spin.", "All of one atom's couplings add up to: Mn +10.2 meV.", "In the model this order is stable against every small turn, so no spiral, canting or other order lies lower.", "The magnons are from linear spin-wave theory without anisotropy. Their stiffness is the geometric mean of three principal values that run from 14 to 27 meV Å²."]}, "run_times": {"this_property": ["r²SCAN+U single point, 6 runs (spin-polarised): from 13 s (10 atoms, 98 k-points) to 35 s (20 atoms, 49 k-points) on 4 vCPUs (Intel Xeon), summing to 2.0 min.", "r²SCAN+U single point, 7 runs (20 atoms, 48 k-points, spin-polarised): 8 to 25 s each on 16 vCPUs (Intel Xeon), summing to 96 s.", "UppASD, classical Heisenberg Monte Carlo temperature scan with the model's ground state and spin waves (2 spins and 22 couplings per cell, supercells of some thousands of spins): 15 s on 16 vCPUs (Intel Xeon).", "Together these used 38 vCPU-minutes."]}}